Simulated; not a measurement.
{"formula": "MnAl2(PO4)2(OH)2·8H2O", "space_group": "P-1", "property": "surface energy and band edges", "of": {"face": "(0 1 -1)", "terminations": ["O, with H at 0.21 Å beneath it as cut", "O, with H at 0.15 Å beneath it as cut"]}, "method": {"name": "r²SCAN+U (U = 1.7 eV on Mn) on a slab, with HSE06 for the band edges that are marked so", "program": "dft"}, "notes": ["The cut parts a slightly buckled plane of atoms, and a face that ends in the whole plane can have very different values.", "The slab's two sides differ, so its energy and stress are their means, and any pair of numbers is in the order of the terminations.", "With a U, the d or f electrons at a face may have several states, and no other was sought.", "The slab is bare and stoichiometric. A learned potential (PET-OMat) chose its cut and starting positions, from which r²SCAN+U relaxed it, with its middle held.", "The remaining notes are on the crystal's structure and ground state.", "In our tests on oxides of divalent Mn or Ni, the gap in r²SCAN with a U was mostly too narrow, by up to 1.8 eV.", "r²SCAN+U can choose the wrong magnetic order, or give one to a crystal that really has none."], "caution": "Some of these results are doubtful; see the notes after them.", "structure": {"cell": {"a": 5.234, "b": 6.934, "c": 10.328, "alpha": 96.74, "beta": 101.66, "gamma": 110.38}, "sites": [["Mn", "1a", 0, 0, 0], ["Al", "1f", 0.5, 0, 0.5], ["Al", "1h", 0.5, 0.5, 0.5], ["H", "2i", 0.0855, 0.6537, 0.813], ["H", "2i", 0.09, 0.5769, 0.264], ["H", "2i", 0.1682, 0.6726, 0.5116], ["H", "2i", 0.1941, 0.4059, 0.9505], ["H", "2i", 0.3158, 0.4951, 0.72], ["H", "2i", 0.3055, 0.9306, 0.2064], ["H", "2i", 0.3247, 0.4239, 0.1029], ["H", "2i", 0.3901, 0.3022, 0.6712], ["H", "2i", 0.463, 0.0153, 0.8713], ["P", "2i", 0.0123, 0.9222, 0.6636], ["O", "2i", 0.0848, 0.51, 0.8026], ["O", "2i", 0.0937, 0.905, 0.8123], ["O", "2i", 0.129, 0.2988, 0.4274], ["O", "2i", 0.1872, 0.9579, 0.352], ["O", "2i", 0.2609, 0.331, 0.0155], ["O", "2i", 0.2856, 0.0439, 0.6244], ["O", "2i", 0.3317, 0.9225, 0.1147], ["O", "2i", 0.3559, 0.7095, 0.497], ["O", "2i", 0.4574, 0.4582, 0.682]], "relaxed_in": "r²SCAN+U (U = 1.7 eV on Mn)", "starting_structure": "a calculated one from the Materials Project", "slab": {"atoms": 123, "thickness_A": 17.8, "surface_cell": {"a": 5.23, "b": 10.87, "gamma": 93.9}}}, "values": {"mean_surface_energy_J_per_m2": null, "ionisation_energy_eV": null, "electron_affinity_eV": null}, "ground_state": {"method": "r²SCAN+U", "program": "dft", "energy_above_hull_meV_per_atom": 1, "magnetic_order": "ferromagnetic", "kind_of_order_is_decided_in_this_method": false}, "notes_on_the_results": {"notes": ["The slab, or the cell that it's set against, may not have kept the crystal's state of spins and orbitals, since the slab has under a quarter of that cell's gap. So its figures are unreliable, and none is given as a value.", "The cut breaks 3.5 Al–O (1.88 to 1.91 Å), 1.8 H–O (0.98 Å) and 1.8 P–O (1.55 Å) bonds per nm², besides 3.5 H···O (1.66 to 1.84 Å) hydrogen bonds, for the two new faces together.", "The remaining notes are on the crystal's structure and ground state.", "The magnetic order is undecided, since the lowest states are too close to rank with confidence.", "The gap depends on the order: in r²SCAN+U and on the same k-points, another state, with opposed spins and no net moment, has a gap that is 0.07 eV wider."], "on_the_method": {"known_error": "None applies, since it gives no value."}}, "run_times": {"this_property": ["The learned potential PET-OMat, first guess at the structure, which DFT may not use (41 atoms): 15 s on 4 vCPUs (AMD EPYC).", "The learned potential PET-OMat, screening and relaxations of candidate slabs, 7 runs: from 13 s (at most 96 atoms) to 18 min (at most 200 atoms, 10 faces) on 16 vCPUs, summing to 46 min.", "r²SCAN+U relaxation in a fixed cell, 8 runs (spin-polarised, cell with vacuum): from 2.7 min (246 atoms, 6 k-points, 8 steps) to 9.8 min (205 atoms, 6 k-points, 18 steps) on 16 vCPUs, summing to 49 min.", "r²SCAN+U single point, 23 runs (spin-polarised): from 15 s (41 atoms, 42 k-points) to 26 min (123 atoms, 55 k-points, cell with vacuum) on 16 vCPUs (Intel Xeon), summing to 2.1 h.", "r²SCAN+U single point with band energies, 5 runs (spin-polarised): from 15 s (41 atoms, 18 k-points, bands at 1 k-point) to 23 min (123 atoms, 55 k-points, bands at 22 k-points, cell with vacuum) on 16 vCPUs (Intel Xeon), summing to 40 min.", "HSE06 single point with band energies (41 atoms, 18 k-points, bands at 1 k-point, spin-polarised): 58 s on 16 vCPUs (Intel Xeon).", "HSE06 single point, 2 runs (spin-polarised, cell with vacuum): 4.4 min (164 atoms, 2 k-points) and 5.3 min (82 atoms, 8 k-points) on 16 vCPUs (Intel Xeon).", "Together these used 72 vCPU-hours.", "These runs were for 6 cuts of its faces together."]}}